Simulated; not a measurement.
{"what": "The passage of one H₂ molecule from the gas through monolayer h-BN with a triangular nine-atom hole (six B and three N) whose 9 rim atoms each carry one H.", "series": ["Gases through monolayer h-BN with a triangular nine-atom hole (six B and three N) whose 9 rim atoms each carry one H (the gas changes)", "H₂ through openings in monolayer h-BN (the opening changes)"], "method": "Plane-wave PAW DFT in VASP 6.6.1, with Gaussian smearing of 0.01 eV, and a correction of the energy for the cell's dipole. Structures, and every value that names no other method, are from r²SCAN+rVV10 on Γ alone, at its own lattice constant. Structures, paths and vibrations are on quicker settings (450 eV, coarser grids and softer datasets), and the values under energies are single points at 500 eV. At each minimum and top the next lower total moment was tried too. So was the next higher, if the free guest and the empty sheet have that much, if moments were opposed, or if the gap for turning a spin was under 1.2 eV. Where a low-lying state had two or more unpaired electrons on separate atoms, one start with those opposed was tried as well. The values of HSE06+D3(BJ), rev-vdW-DF2, RPBE+D3(0) are single points at those structures, from r²SCAN+rVV10's lowest spin state and any of another total within 0.4 eV, and not their own minima or saddles. D3 is added by the library dftd3, with no three-body term. The periodic cell is neutral, with one guest, and the sheet free-standing, with no substrate or field. Spin is collinear, with no spin–orbit coupling. Energies are static, with no zero-point or thermal terms, except where they say so.", "search": "The learned potential PET-MAD-S 1.6 proposed the structures. It relaxed the gas from 36 random places and turns within the sheet, each at a fixed height and within 3.1 Å of the defect's middle, and from ten above it. From 1 of the lowest of those in which the gas and the sheet stayed whole, it pulled the gas out to both sides, which gave 1 whole way through. r²SCAN+rVV10 followed the lowest from end to end, by our own optimiser: each image was relaxed across the path, with a spring to its proposed place, and the saddles of any highest humps were then converged with no spring. A saddle's order was tested only in the gas's own vibrations. Minima were relaxed in r²SCAN+rVV10 with every atom free and the cell fixed. No way was tried on which the gas comes out in pieces or changes atoms with the sheet, and reactions weren't searched for, so a lower route or minimum may exist.", "lab_check": "This kind missed four of its five marks against measurements, in r²SCAN+rVV10, one of them only for want of two rates. The barriers out of bilayer silica's cage for Ar, Kr and Xe are 1% under, 11% over and 22% over those that we infer from release temperatures on Ru (Zhong et al., Adv. Funct. Mater. 29, 1806583), so their rise from Ar to Xe is 57% too steep. Ten wells on graphene are 19% deeper in all than values scaled from graphite's, and neon's twice as deep. Three wells' heights are within 4%. Of twelve measured limits on rates through perfect sheets, ten are met, and for two we have no rate. We found no measured barrier for a known vacancy, boundary or hole, so those are unchecked.", "known_errors": "The search can miss a lower path or minimum. Eight random cases were searched again, harder and from another seed: seven gave the same within 2 meV, and one a top 16% higher. In cells 1.8 times as large, three cases on graphene and h-BN had tops and wells within 7%. The other functionals are at the main one's lattice constant, so part of their spread is strain. In graphene and h-BN, RPBE gains about 0.8 eV for each Å by which the sheet's bonds lengthen in all, which can be most of a low barrier, and rev-vdW-DF2 a third of that. On the chalcogenides that turns the relaxations' noise into up to 0.01 eV, or all of helium's well. ", "definitions": "Energies count from the free, relaxed gas and the empty sheet, unless they say otherwise. The path runs from above the sheet to below it. A height is that of the gas's centre of mass over the sheet's middle plane, as that lies about the opening. A well is a minimum in which the gas is whole, and none of its atoms lies within 1.2 times their covalent radii's sum of one of the sheet's. A minimum that fails that test counts as bonded, but for a noble gas's. The energy that is simply called the well's is that of the lowest before the path's first hump, or where the faces are alike, of any deeper one after its last, whose mirror image would come first. One within the opening is any between the first and last humps, and can lie outside the sheet. The contacts are the shortest, and the tightest for the atoms' covalent radii, and needn't be whole shells. An element's widening is the mean move, away from the gas and within the sheet's plane, of its atom that is nearest to the gas and any up to 0.3 Å further. A tilt is the angle of the molecule's axis from the upward normal.", "empty_sheet": {"cell": "B42N45H9", "lattice_constant_A": 2.498, "faces_are_alike": true, "widest_straight_channel_radius_to_the_nuclei_A": 2.01, "buckling_A": 2.07, "cell_moment_muB": 0, "gap_between_the_cells_levels_at_Γ_eV": {"r²SCAN+rVV10": 4.73, "HSE06+D3(BJ)": 5.16}, "about": "This is the lowest form that was found from starts near the plain cut. One whose atoms have hopped to other sites could be lower.", "largest_move_as_the_opening_relaxed_A": 2.0}, "free_gas": {"bonds_A": ["H–H 0.742"], "moment_muB": 0}, "outcome": "In r²SCAN+rVV10 the path's images show no hump of over 0.02 eV, so no saddle was climbed. At the sheet's middle they still lie 0.03 eV over the relaxed well, on the quicker settings, so a gas that has settled there may meet a barrier of about that size.", "energies": {"well_over_the_free_gas_eV": {"r²SCAN+rVV10": -0.073, "HSE06+D3(BJ)": -0.093, "rev-vdW-DF2": -0.082, "RPBE+D3(0)": -0.111}}, "agreement": {"well_over_the_free_gas": "The 4 functionals span 0.038 eV (52% of r²SCAN+rVV10's value), and agree on the sign."}, "well": {"height_A": -1.43, "from_the_axis_A": 1.26, "tilt_degrees": 53, "own_bonds_A": ["H–H 0.745"], "closest_contacts_A": ["H to N 2.84", "H to H 2.61", "H to H 2.63", "H to H 2.67", "H to H 2.67", "H to B 3.23"], "bader_charge_e": 0.0, "largest_move_of_a_sheet_atom_A": 0.02, "cell_moment_muB": 0, "gap_between_the_cells_levels_at_Γ_eV": {"r²SCAN+rVV10": 4.93, "HSE06+D3(BJ)": 5.4}}, "path": {"about": "In r²SCAN+rVV10 on the quicker settings, with the smearing's entropy. Here energies count from the first image, in which the gas is already near the sheet, at about +0.00 eV from the free gas. The images include the saddles that were climbed. The others are only roughly relaxed, on springs, and can lie a few per cent over those. Of two humps that mirror each other only one was climbed.", "images_height_A": [4.6, 4.07, 3.54, 3.02, 2.57, 2.08, 1.59, 1.13, 0.64, 0.18, -0.29, -0.73, -1.18, -1.49, -2.0, -2.52, -3.02, -3.54, -4.07, -4.59], "images_eV": [0.0, 0.0, -0.01, -0.01, -0.02, -0.03, -0.04, -0.04, -0.04, -0.04, -0.04, -0.04, -0.05, -0.07, -0.06, -0.04, -0.03, -0.02, -0.01, 0.0], "images_tilt_degrees": [23, 23, 23, 23, 23, 25, 30, 38, 44, 57, 55, 41, 27, 35, 39, 39, 43, 45, 45, 45]}, "structures": {"about": "Cartesian positions in Å, from r²SCAN+rVV10, of the guest and then of 30 of the sheet's atoms about its way.", "cell": [[14.99, 8.654, 0.0], [-14.99, 8.654, 0.0], [0.0, 0.0, 14.0]], "empty": ["B 3.84 -0.76 -0.88", "N 3.90 0.67 -1.01", "B -3.75 3.61 0.19", "N -2.50 2.95 -0.01", "B -1.25 3.63 0.02", "N 0.00 2.94 0.02", "N -1.25 5.08 0.07", "B 1.25 3.63 0.01", "N 2.50 2.95 0.03", "N -3.78 -3.62 0.42", "B -1.25 -5.03 0.27", "B -2.56 -2.91 0.72", "N -1.32 -3.64 0.64", "N 1.32 -3.64 -0.65", "B 2.55 -2.91 -0.72", "N 2.63 -1.51 -1.04", "N -5.05 -1.46 0.51", "B -3.84 -0.76 0.88", "N -2.63 -1.51 1.04", "B -5.04 1.44 0.58", "N -3.91 0.66 1.02", "H -0.46 -3.17 0.88", "H -1.78 -1.03 1.28", "H -3.10 1.16 1.38", "H -2.51 1.96 -0.18", "H 0.00 1.93 0.02", "H 2.51 1.96 0.20", "H 3.10 1.16 -1.37", "H 1.78 -1.02 -1.28", "H 0.46 -3.17 -0.88"], "well": ["H -1.09 0.22 -1.65", "H -1.42 -0.27 -1.20", "B 3.84 -0.76 -0.88", "N 3.90 0.67 -1.01", "B -3.75 3.61 0.17", "N -2.50 2.95 -0.03", "B -1.25 3.63 0.00", "N 0.00 2.94 0.00", "N -1.25 5.08 0.05", "B 1.25 3.63 -0.01", "N 2.50 2.95 0.02", "N -3.79 -3.62 0.44", "B -1.25 -5.03 0.28", "B -2.56 -2.91 0.73", "N -1.32 -3.64 0.65", "N 1.32 -3.64 -0.64", "B 2.55 -2.91 -0.72", "N 2.63 -1.51 -1.04", "N -5.05 -1.46 0.52", "B -3.84 -0.76 0.88", "N -2.63 -1.51 1.04", "B -5.04 1.44 0.58", "N -3.90 0.67 1.01", "H -0.46 -3.17 0.88", "H -1.78 -1.03 1.30", "H -3.10 1.16 1.36", "H -2.50 1.96 -0.20", "H 0.00 1.93 0.00", "H 2.51 1.96 0.19", "H 3.10 1.16 -1.37", "H 1.77 -1.02 -1.27", "H 0.46 -3.17 -0.87"]}, "run_times": ["r²SCAN+rVV10 relaxations of the perfect sheet's unit in VASP, at eight lattice constants (2 atoms): 412 s on 8 vCPUs (AMD EPYC).", "starting structures, relaxed by the learned potential PET-MAD-S 1.6, 2 runs (96 atoms): 79 to 372 s each on 4 vCPUs (AMD EPYC, Intel Xeon).", "r²SCAN+rVV10 relaxation in VASP, with any trials of other spin states, 8 runs (96 to 98 atoms): 611 to 5,941 s each on 16 vCPUs (AMD EPYC, Intel Xeon).", "r²SCAN+rVV10 relaxation in VASP, with any trials of other spin states (2 atoms): 126 s on 8 vCPUs (AMD EPYC).", "a search for resting places and paths, by the learned potential PET-MAD-S 1.6 (98 atoms): 415 s on 8 vCPUs (Intel Xeon).", "r²SCAN+rVV10 relaxation of one image across its path, in VASP, 20 runs (98 atoms): 212 to 512 s each on 16 vCPUs (AMD EPYC, Intel Xeon).", "single points in VASP, with any trials of other spin states, by r²SCAN+rVV10, rev-vdW-DF2, RPBE+D3(0), 2 runs (96 to 98 atoms): 693 to 1,134 s each on 16 vCPUs (AMD EPYC, Intel Xeon).", "single points in VASP, with any trials of other spin states, by r²SCAN+rVV10, HSE06+D3(BJ), 2 runs (96 to 98 atoms): 528 to 663 s each on 32 vCPUs (AMD EPYC).", "the guest's vibrations by finite differences, in r²SCAN+rVV10, in VASP (2 atoms): 444 s on 8 vCPUs (Intel Xeon).", "single points in VASP, with any trials of other spin states, by r²SCAN+rVV10, rev-vdW-DF2, RPBE+D3(0) (2 atoms): 253 s on 8 vCPUs (Intel Xeon).", "single points in VASP, with any trials of other spin states, by r²SCAN+rVV10, HSE06+D3(BJ) (2 atoms): 121 s on 8 vCPUs (AMD EPYC).", "single points in VASP, with any trials of other spin states, by r²SCAN+rVV10 (2 atoms): 59 s on 8 vCPUs (Intel Xeon)."]}